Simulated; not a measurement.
{"material": "amorphous Ta₆₉Si₂₃Al₈ oxide", "nominal_atomic_percent": {"Al": 2.42, "O": 69.74, "Si": 6.96, "Ta": 20.88}, "how_its_cells_were_made": "The learned potential PET-MAD-S 1.6 cooled 6 melts of about 101 atoms (starting temperature 4200 to 4500 K) at 93 to 98 K/ps, with its pressure corrected to DFT's, to 45% of their starting temperature, and then to 300 K in a few ps. VASP, in r²SCAN+rVV10 without spin, then relaxed each glass's atoms and volume at 0 K. Springs kept the hot anions from pairing. So fast a quench leaves more disorder than a real glass has, and the composition may really crystallise or unmix.", "cell": "Number 2 of 6. One cell's values scatter about the glass's.", "atoms_in_the_cell": {"Al": 2, "O": 72, "Si": 7, "Ta": 22}, "structure": {"method": "A learned potential's quench, last relaxed in r²SCAN+rVV10 by our DFT code.", "cubic_cell_side_angstrom": 11.436, "positions_angstrom": {"Al": [[0.63, 10.82, 4.7], [10.53, 8.47, 10.78]], "O": [[10.54, 10.01, 4.95], [3.85, 7.91, 6.75], [2.03, 4.99, 7.43], [7.34, 4.8, 7.26], [10.66, 10.05, 11.42], [4.26, 0.13, 5.93], [2.96, 5.45, 2.47], [8.42, 7.91, 5.16], [8.96, 9.7, 7.26], [1.4, 2.99, 11.1], [10.49, 1.28, 7.51], [6.33, 3.93, 9.43], [9.63, 4.44, 3.16], [2.26, 0.6, 0.57], [2.25, 9.42, 10.93], [7.91, 7.13, 7.9], [4.69, 3.64, 7.23], [3.18, 10.2, 8.17], [11.13, 1.15, 0.32], [6.54, 4.95, 1.48], [7.92, 2.24, 2.84], [8.36, 6.74, 2.06], [0.43, 6.85, 7.33], [2.74, 7.65, 4.09], [4.64, 3.36, 3.19], [9.47, 0.41, 9.85], [3.49, 0.96, 3.27], [1.16, 5.54, 4.72], [9.78, 5.56, 5.98], [2.11, 2.95, 2.37], [5.48, 6.78, 3.05], [2.95, 7.27, 9.37], [6.63, 8.85, 1.13], [4.64, 6.64, 0.7], [4.69, 8.73, 10.65], [4.46, 11.41, 10.51], [0.07, 5.1, 9.61], [8.85, 0.25, 1.07], [6.17, 0.14, 1.17], [8.22, 2.23, 8.3], [0.62, 5.22, 1.85], [5.42, 6.41, 8.51], [6.04, 7.02, 5.99], [0.2, 3.41, 6.47], [0.39, 7.92, 9.74], [2.16, 5.81, 11.1], [9.07, 8.46, 9.84], [4.04, 9.92, 1.6], [9.99, 4.54, 0.36], [6.87, 2.56, 5.71], [4.04, 5.58, 5.23], [7.03, 10.16, 10.0], [9.59, 2.44, 5.26], [7.44, 5.03, 4.62], [8.19, 10.42, 3.52], [1.32, 10.52, 3.09], [2.01, 7.72, 1.42], [8.91, 5.08, 9.48], [2.86, 2.89, 5.01], [4.76, 9.24, 4.83], [11.07, 7.08, 3.09], [7.37, 10.97, 5.92], [7.07, 6.66, 10.81], [6.13, 0.67, 3.83], [1.86, 10.01, 5.66], [0.4, 1.01, 5.22], [1.47, 0.71, 9.68], [3.94, 3.96, 0.59], [5.82, 1.25, 7.65], [10.33, 2.86, 9.7], [10.45, 7.18, 0.47], [6.02, 8.95, 7.84]], "Si": [[10.93, 1.98, 6.11], [10.18, 4.39, 10.2], [9.98, 0.05, 11.38], [3.23, 2.56, 3.46], [1.12, 1.41, 11.11], [9.63, 1.67, 8.84], [5.31, 7.56, 7.42]], "Ta": [[4.78, 4.84, 1.99], [7.89, 9.03, 8.59], [3.32, 4.26, 6.25], [7.49, 0.4, 2.43], [3.53, 9.88, 6.3], [2.78, 11.1, 2.12], [0.23, 5.31, 6.25], [5.75, 10.12, 11.35], [2.84, 10.8, 9.89], [8.47, 3.45, 4.15], [1.49, 6.75, 2.94], [4.56, 7.39, 4.56], [7.11, 5.62, 9.19], [6.56, 2.94, 7.74], [8.77, 9.73, 5.24], [6.72, 6.97, 1.21], [6.06, 0.77, 5.69], [2.04, 4.29, 0.88], [7.96, 6.2, 6.02], [3.19, 7.61, 11.27], [10.12, 5.93, 1.76], [1.24, 6.49, 9.05]]}}, "density": {"method": "The volume that VASP's r²SCAN+rVV10 gave after the learned potential's quench.", "known_error": "It was 4% from the measured density (root mean square) in 45 oxide glasses and dense films.", "g_per_cm3": 5.98}, "thermal_conductivity": {"method": "Calculated by the harmonic theory of Allen and Feldman, in r²SCAN+rVV10 without spin, by our plane-wave PAW DFT code. That relaxed the cell's atoms again at its volume, to 0.003 eV/Å, and found its force constants by perturbation theory, at 500 eV and Γ. They were interpolated to 4×4×4 wavevectors, with the long-ranged forces of the Born charges. A mode's diffusivity sums its couplings to the others by the heat flux, and we gave that sum's delta function a Gaussian's standard deviation of 1.1 meV, which is four spacings of the lower half of the modes. The modes have Bose–Einstein statistics, and the structure is frozen at every temperature. Anharmonicity, the long free paths of sound waves, any electrons' heat and a film's interfaces are left out.", "known_error": "It usually reads low, and it failed its check on films. For about 55 bulk oxide glasses at room temperature, it gave a median 0.8 of the measured value, and 0.65 to 1.1 for eight in ten. About a quarter of those were measured as diffusivities, which we multiplied by our own heat capacities. For 19 oxide and nitride films the median was 0.8 too, but that range was 0.5 to 1.6, and it predicted the changes between one laboratory's films no better than assuming none. In–Zn and In–Ga–Zn oxides read 0.45 to 0.75, and no oxide of Hf or Zr could be checked. Other temperatures are nearly unchecked, and the cold values can be much lower still, as Si₃N₄'s was at 100 K.", "at_300_k_w_per_m_k": 0.586, "along_x_y_and_z_at_300_k_w_per_m_k": [0.599, 0.558, 0.6], "by_temperature_w_per_m_k": {"100 K": 0.313, "150 K": 0.417, "200 K": 0.489, "250 K": 0.544, "300 K": 0.586, "400 K": 0.644, "500 K": 0.681, "600 K": 0.704}}, "dielectric_response": {"method": "Perturbation theory in r²SCAN+rVV10 by our DFT code, on a shifted 2×2×2 mesh, with the ions' part from the harmonic modes at Γ. One soft mode can dominate that part in a cell.", "known_error": "These weren't themselves checked against measurements. In 356 oxide cells both constants were a median 2% above those of a method in VASP, whose static constant erred by about 25% against measured oxides. That one was 1.6 to 1.8 times too high for five of nine films with much La or Zr, and only 0.4 to 0.6 of the four highest measured constants, those of Nb₂O₅, SrTa₂O₆, LaLuO₃ and a bismuth borate.", "electronic_dielectric_constant": 3.49, "static_dielectric_constant": 11.2, "mean_born_charges_e": {"Al": 3.53, "O": -2.18, "Si": 3.76, "Ta": 5.62}}, "run_times": ["r²SCAN+rVV10 relaxation, perturbation theory with a field and Allen–Feldman sums in our DFT code (103 atoms): 675 s on 16 vCPUs (AMD EPYC)."]}